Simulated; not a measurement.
{"formula": "SrBe3O4", "space_group": "P-62c", "property": "point defect", "of": {"defect": "Li on Sr's site"}, "method": {"name": "DD-RSH-CAM supercell at one k-point, with the atoms held where r²SCAN left them after a search in PBEsol, and corrected for its size", "program": "VASP 6.6.1, with our DFT code for the band gap and the permittivities, and pydefect 0.10.1 for the correction", "known_error": "Four deep acceptors' levels were 0.4 to 1.2 eV deeper than measured."}, "notes": ["Charges from +3 to −1 were calculated, in a supercell of 112 atoms whose images lie 10.0 Å apart. There, at one mean-value k-point, away from Γ, VASP relaxed 16 defect structures with PBEsol, and then, with r²SCAN, the best at each charge that the defect held. A relaxation stops, often at its first step in the second functional, once it is predicted to gain under 4 meV more in the first or 8 meV in the second, and that gain is counted. One that runs out of steps may have up to 50 meV left. The size correction (after Kumagai and Oba) uses a static permittivity of 8.0 to 8.8 by axis.", "VASP then ran DD-RSH-CAM on four of the defect's structures and on the perfect cell, with the atoms held. Those are the states that were stable in r²SCAN or might become so, and the hybrid hasn't tested any other charge. The valence-band top is the perfect cell's highest level, moved by r²SCAN's step from its k-point to the true top, and the gap of 7.7 eV is DD-RSH-CAM's by our DFT code. DD-RSH-CAM's share of exact exchange falls from 100% at short range to 34% at long range, which is the inverse of the crystal's electronic permittivity, and is half way between at 0.3 Å.", "This Li has no valence electron left to give once the defect's charge is −1, so at +1 the further holes are on the host's atoms. Only the nearest neighbours are listed, so longer bonds may be left out.", "The remaining notes are on the crystal's structure and ground state.", "The gap in r²SCAN is typically 20 to 30% too narrow, by our tests."], "caution": "Some of these results are doubtful; see the notes after them.", "structure": {"cell": {"a": 4.587, "c": 8.917}, "sites": [["Sr", "2c", "1/3", "2/3", 0.25], ["Be", "2a", 0, 0, 0], ["Be", "4f", "1/3", "2/3", 0.5711], ["O", "2d", "2/3", "1/3", 0.25], ["O", "6g", 0.3344, 0, 0]], "relaxed_in": "r²SCAN", "starting_structure": "a measured one from the Crystallography Open Database"}, "values": {"host_band_gap_eV": 7.71, "stable_charges": [1, 0, -1], "further_charges_may_be_stable": true, "transition_levels": [{"charges": "+1/0", "above_valence_band_eV": 1.46, "below_conduction_band_eV": 6.25}, {"charges": "0/-1", "above_valence_band_eV": 2.59, "below_conduction_band_eV": 5.12}]}, "ground_state": {"method": "r²SCAN", "program": "our DFT code", "energy_above_hull_meV_per_atom": 0, "magnetic_order": "none"}, "notes_on_the_results": {"notes": ["As the Fermi level rises through the gap, the defect's charge goes from +1 to 0, then −1. (+1/0) lies 1.46 eV above the valence-band top and 6.25 eV below the conduction-band bottom. (0/−1) lies 2.59 eV above the valence-band top and 5.12 eV below the conduction-band bottom.", "Counting from the valence-band top, the study from r²SCAN's energies, in HSE06's gap of 5.7 eV, has (0/−1) at 1.62 eV. That puts (0/−1) 4.11 eV below HSE06's conduction-band bottom. That study's energy at a charge of 0 isn't plain r²SCAN's, whose self-interaction tends to spread a carrier. The trapped hole's energy is taken from its orbital, as calculated in the same structure without that carrier.", "At a charge of −1, it has 3 O at 2.03 to 2.16 Å and 5 Be at 2.48 to 3.29 Å, where Sr had 9 O at 2.65 to 2.70 Å and 8 Be at 2.86 to 3.09 Å (of which 3 Be are now 3.30 to 3.71 Å away and 6 O are now 2.97 to 3.59 Å away), and lies 0.9 Å off the site. At a charge of 0, with one unpaired electron and 83% of the atoms' spin on one O, it has 3 O at 2.01 to 2.15 Å and 6 Be at 2.48 to 3.22 Å, where Sr had 9 O at 2.65 to 2.70 Å and 8 Be at 2.86 to 3.09 Å (of which 2 Be are now 3.83 Å away and 6 O are now 2.90 to 3.49 Å away), and lies 0.9 Å off the site. At a charge of +1, it has 6 O at 2.12 to 2.85 Å and 4 Be at 2.54 to 3.12 Å, where Sr had 9 O at 2.65 to 2.70 Å and 8 Be at 2.86 to 3.09 Å (of which 4 Be are now 3.08 to 3.60 Å away and 3 O are now 2.91 to 3.19 Å away), and lies 0.5 Å off the site, and one O atom has moved 1.5 Å off its site, and two O have formed a bond of 1.54 Å.", "At a charge of +1, DD-RSH-CAM leaves a force of 1.4 eV/Å, net of any in the perfect cell, on an atom, so that state might gain up to some tenths of an eV by relaxing. With self-interaction taken out, the study in r²SCAN traps a hole 1.62 eV from the valence-band top, at a charge of 0. Methods can differ by half an eV or more on such a carrier, even on one structure.", "No starting structure put a second hole into the first one's distortion, so a state with two may lie lower than any here, which would deepen its level or add one.", "In the study in r²SCAN, the last hole at a charge of +1 is bound hardly more deeply, if at all, than one that traps itself in the perfect crystal, which gains 0.70 eV with its self-interaction avoided. So it may belong or pass to the host, and that charge may not be stable. In our tests on nine oxides of Zn, Cd or main-group metals, DD-RSH-CAM's gap was always wider than the measured one, by 0.7 eV on average. So this gap may be too wide, and levels may lie nearer one edge or both than is given."]}, "run_times": {"this_property": ["Our DFT code, r²SCAN DFPT permittivity and Born charges with their ground state (16 atoms, 75 k-points, further k-points of its own for the field's response): 9 s on 4 vCPUs (AMD EPYC 9R45).", "Our DFT code, RPA@r²SCAN dielectric matrix at one q-point with its ground state (16 atoms, 4 k-points, 678 empty bands, 150 eV screening cutoff): 9 s on 16 vCPUs (Intel Xeon).", "Our DFT code, DD-RSH-CAM single point (16 atoms, 48 k-points): 16 s on 16 vCPUs (Intel Xeon).", "Our DFT code, DD-RSH-CAM's screened stand-in single point with band energies (16 atoms, 48 k-points, bands at 1 k-point): 26 s on 16 vCPUs (Intel Xeon).", "Our DFT code, r²SCAN single point (16 atoms, 75 k-points): 10 s on 4 vCPUs (AMD EPYC).", "Our DFT code, HSE06 single point with band energies (16 atoms, 48 k-points, bands at 1 k-point): 12 s on 16 vCPUs (AMD EPYC).", "Our DFT code, r²SCAN single point with band energies (16 atoms, 196 k-points, bands at 4 k-points): 14 s on 4 vCPUs (Intel Xeon).", "Our DFT code, r²SCAN DFPT Γ-point phonons, permittivity and Born charges with their ground state (16 atoms, 75 k-points, further k-points of its own for the field's response): 21 s on 16 vCPUs (AMD EPYC).", "pydefect, finite-size charge corrections, 31 runs: 2 to 9 s each on 4 vCPUs, summing to 2.0 min.", "Its runs, timed or not, include those on the perfect crystal, and the semilocal search for the defect's structures."]}}